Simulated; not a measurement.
{"formula": "La4Si2O7S3", "space_group": "I4_1/amd", "property": "point defect", "of": {"defect": "F on O's site", "site": ["O", "32i", 0.1164, 0.11, 0.044]}, "method": {"name": "HSE06 supercell at one k-point, with the atoms held where r²SCAN left them after a search in PBEsol, and corrected for its size", "program": "VASP 6.6.1, with our DFT code for the band gap and the permittivities, and pydefect 0.10.1 for the correction"}, "notes": ["Only the nearest neighbours are listed, so longer bonds may be left out.", "The remaining notes are on the crystal's structure and ground state.", "The gap in r²SCAN is typically 20 to 30% too narrow, by our tests."], "caution": "Some of these results are doubtful; see the notes after them.", "values": {"host_band_gap_eV": 3.74, "stable_charges": [1, -1], "transition_levels": [{"charges": "+1/-1", "above_valence_band_eV": 3.09, "below_conduction_band_eV": 0.65}]}, "structure": {"origin_choice": 2, "cell": {"a": 12.159, "c": 14.443}, "sites": [["La", "16g", 0.1709, 0.4209, 0.875], ["La", "16h", 0, 0.0124, 0.3424], ["Si", "16h", 0, 0.1266, 0.0977], ["O", "8e", 0, 0.25, 0.1435], ["O", "16h", 0, 0.0264, 0.1742], ["O", "32i", 0.1164, 0.11, 0.044], ["S", "4a", 0, 0.75, 0.125], ["S", "4b", 0, 0.25, 0.375], ["S", "16f", 0.3506, 0, 0]], "relaxed_in": "r²SCAN", "starting_structure": "a measured one from the Crystallography Open Database"}, "ground_state": {"method": "r²SCAN", "program": "our DFT code", "energy_above_hull_meV_per_atom": 0, "magnetic_order": "none"}, "notes_on_the_results": {"notes": ["Charges from +1 to −1 were calculated, in a supercell of 64 atoms whose images lie 11.2 Å apart. There, at one mean-value k-point, away from Γ, VASP relaxed 13 defect structures with PBEsol, and then, with r²SCAN, the best at each charge that the defect held. A relaxation stops, often at its first step in the second functional, once it is predicted to gain under 4 meV more in the first or 8 meV in the second, and that gain is counted. One that runs out of steps may have up to 50 meV left. The size correction (after Kumagai and Oba) uses a static permittivity of 17.3 to 18.4 by axis. Of three sites it is on the one that is lowest at a charge of +1, by 0.15 and 1.06 eV in PBEsol. Its other charges were started only there, and on another site its levels may differ.", "VASP then ran HSE06 on four of the defect's structures and on the perfect cell, with the atoms held. Those are the states that were stable in r²SCAN or might become so, and the hybrid hasn't tested any other charge. The valence-band top is the perfect cell's highest level, moved by r²SCAN's step from its k-point to the true top, and the gap of 3.7 eV is HSE06's by our DFT code.", "As the Fermi level rises through the gap, the defect's charge goes from +1 to −1. (+1/−1) lies 3.09 eV above the valence-band top and 0.65 eV below the conduction-band bottom. It takes more than one electron at once (negative U), and there the charge 0 lies 0.34 eV higher.", "Counting from the valence-band top, the study from r²SCAN's energies, in the same gap, has (+1/−1) at 3.01 eV.", "At a charge of +1, it has 1 Si at 1.68 Å, where O had 1 Si at 1.63 Å. At a charge of −1, it has 3 La at 2.27 to 2.50 Å, 1 Si at 2.49 Å, 1 O at 2.76 Å and 1 S at 2.76 Å, where O had 1 Si at 1.63 Å and 2 La at 2.56 to 2.66 Å, and lies 1.0 Å off the site.", "Much of the conduction-band bottom lies on La, whose 4f levels r²SCAN misplaces, so the defect's levels are less sure than usual.", "HSE06 often makes so wide a gap too narrow, by a few tenths of an eV or, in the widest, by over 2 eV, so levels may lie further from one edge or both than is given, and one just inside the true gap may be missed."], "on_the_method": {"known_error": "Twenty donors' levels were 0.13 eV from measured ones on average, but the eight deeper than 0.1 eV were 0.3 off and the worst 1.2."}}, "run_times": {"this_property": ["Our DFT code, r²SCAN single point (64 atoms, 2×2×2 k-mesh): 18 s on 4 vCPUs (AMD EPYC 9R45).", "Our DFT code, HSE06 single point with band energies (64 atoms, 2×2×2 k-mesh, bands at 1 k-point): 7.5 min on 32 vCPUs (Intel Xeon).", "Our DFT code, r²SCAN single point with band energies (64 atoms, 16 k-points, bands at 4 k-points): 15 s on 16 vCPUs (Intel Xeon).", "Our DFT code, r²SCAN DFPT Γ-point phonons, permittivity and Born charges with their ground state (64 atoms, 16 k-points, further k-points of its own for the field's response): 5.3 min on 16 vCPUs (AMD EPYC).", "pydefect, finite-size charge corrections, 18 runs: 1 to 4 s each on 4 vCPUs, summing to 42 s.", "Its runs, timed or not, include those on the perfect crystal, and the semilocal search for the defect's structures."]}}